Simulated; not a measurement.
{"formula": "Ti2Ni2AlBi", "space_group": "I-42d", "property": "point defect", "of": {"defect": "Ti vacancy"}, "method": {"name": "r²SCAN supercell at one k-point, searched from several starting structures in PBEsol, corrected for its size, and set against HSE06's band edges", "program": "VASP 6.6.1, with our DFT code for the band edges and the permittivity, and pydefect 0.10.1 for the correction"}, "notes": ["The remaining notes are on the crystal's structure and ground state.", "Without spin–orbit coupling, the gap in r²SCAN of a compound of Pb, Bi or Po can be far wider than the real one, as it is in PbTe and Bi₂Te₃."], "caution": "Some of these results are doubtful; see the notes after them.", "values": {"host_band_gap_eV": 0.66, "stable_charges": [2, 0, -1, -2, -3], "further_charges_may_be_stable": true, "transition_levels": [{"charges": "+2/0", "above_valence_band_eV": null, "below_conduction_band_eV": null}, {"charges": "0/-1", "above_valence_band_eV": 0.21, "below_conduction_band_eV": 0.45, "kind": "probably a shallow acceptor"}, {"charges": "-1/-2", "above_valence_band_eV": 0.51, "below_conduction_band_eV": 0.15}, {"charges": "-2/-3", "above_valence_band_eV": 0.55, "below_conduction_band_eV": 0.11}], "formation_energy_with_fermi_level_at_valence_band_top_eV": {"+2": null, "0": 3.46, "-1": 3.67, "-2": 4.18, "-3": 4.73, "-4": 5.45}, "formation_energy_with_fermi_level_in_mid_gap_eV": 3.34, "growth_for_these_energies": {"favours_the_defect": "most", "chemical_potentials_from_elements_at_0_K_eV": {"Ti": -0.42}, "in_equilibrium_with": ["the phases into which the crystal would decompose, in its place", "solid Ti₅Bi₄ from Alexandria", "solid Ti₈Bi₉ from the Materials Project"]}, "unpaired_electrons": {"+2": 0, "0": 2, "-1": 1, "-2": null, "-3": 1}}, "structure": {"cell": {"a": 5.872, "c": 11.739}, "sites": [["Ti", "8c", 0, 0, 0.2409], ["Ni", "8d", 0.2318, 0.25, 0.125], ["Al", "4a", 0, 0, 0], ["Bi", "4b", 0, 0, 0.5]], "relaxed_in": "r²SCAN", "starting_structure": "a calculated one from the Open Quantum Materials Database"}, "ground_state": {"method": "r²SCAN", "program": "our DFT code", "energy_above_hull_meV_per_atom": 49, "magnetic_order": "none"}, "notes_on_the_results": {"notes": ["Charges from +4 to −4 were calculated, in a supercell of 60 atoms whose images lie 11.0 Å apart. There, at one mean-value k-point, away from Γ, VASP relaxed 24 defect structures with PBEsol, and then, with r²SCAN, the best at each charge that the defect held. A relaxation stops, often at its first step in the second functional, once it is predicted to gain under 4 meV more in the first or 8 meV in the second, and that gain is counted. One that runs out of steps may have up to 50 meV left. The size correction (after Kumagai and Oba) uses a static permittivity of 30.", "Aligned by the mean electrostatic potential, HSE06's valence-band top lies 0.15 eV below r²SCAN's, and its conduction-band bottom 0.07 eV below r²SCAN's, whose gap is 0.58 eV with the supercell's settings. These values leave out spin–orbit coupling, which hardly changes the ground state's gap. Unless it is said below, a deep level stays put while those edges move, so its depth changes by that edge's shift.", "At a charge of +2 and 0 the hole has a wide orbital made of the band's own states, so that hole's energy is counted from the valence-band top, and moves with it from r²SCAN to HSE06.", "At a charge of 0, with two unpaired electrons and 56% of the atoms' spin on five Ti and two Ni, its 4 nearest Ni (at first 2.42 to 2.67 Å away) move about 0.05 Å outwards, its 3 nearest Al (at first 2.83 to 2.94 Å away) move about 0.05 Å outwards, and its 2 nearest Bi (at first 2.94 Å away) move about 0.1 Å inwards. At a charge of −1, with one unpaired electron and 50% of the atoms' spin on five Ti, its 4 nearest Ni (at first 2.42 to 2.67 Å away) move about 0.1 Å outwards, its 3 nearest Al (at first 2.83 to 2.94 Å away) move by under 0.05 Å on average, and its 2 nearest Bi (at first 2.94 Å away) move about 0.15 Å inwards. At a charge of +2, its 4 nearest Ni (at first 2.42 to 2.67 Å away) move about 0.05 Å inwards, its 3 nearest Al (at first 2.83 to 2.94 Å away) move about 0.1 Å outwards, and its 2 nearest Bi (at first 2.94 Å away) move about 0.05 Å inwards. At a charge of −2, its 4 nearest Ni (at first 2.42 to 2.67 Å away) move about 0.1 Å outwards, its 3 nearest Al (at first 2.83 to 2.94 Å away) move by under 0.05 Å on average, and its 2 nearest Bi (at first 2.94 Å away) move about 0.2 Å inwards. At a charge of −3, with one unpaired electron, its 4 nearest Ni (at first 2.42 to 2.67 Å away) move about 0.15 Å outwards, its 3 nearest Al (at first 2.83 to 2.94 Å away) move about 0.05 Å inwards, and its 2 nearest Bi (at first 2.94 Å away) move about 0.2 Å inwards.", "These energies put the crystal 49 meV per atom above its competing phases of other formulas, so it is taken as level with them, which narrows the chemical potentials' range or fixes them.", "The following capture's numbers are only for information, and aren't settled, since a carrier has a wide orbital, which so small a cell confines. At a charge of 0 the defect can capture an electron from the conduction-band bottom, which frees 0.45 eV. The atoms then move, by 1.2 amu^½ Å in mass-weighted distance, and give 0.05 eV to phonons, so the emission peaks at 0.40 eV. They relax too little within the cell for the phonons' energy to be told from noise, but by a classical estimate the band is 0.12 eV wide at half its height at 300 K. As it came, that energy is 25 meV, for a Huang–Rhys factor of 2.0, which is only for information. The two states' parabolas cross 0.80 eV up, which is the classical barrier to capture without light. Any error in HSE06's gap passes into these energies.", "The spin isn't settled, since with two unpaired electrons the charge of −2 lies only about 0.13 eV higher than with none. This method has missed carriers that trap themselves on low-spin Co in its oxides, so it may miss one on Ni here, and a level near a band edge may in truth be deeper. That near the conduction-band bottom, and at so high a charge, (−1/−2) and (−2/−3) may not lie in the gap at all, given the error of the correction for the cell's size.", "These numbers aren't settled, and are only for information. With the Fermi level at the valence-band top, the formation energy came out at 3.91 eV at a charge of +4, 3.43 eV at +3, 3.13 eV at +2 and 3.34 eV at +1. Counted from the valence-band top, the runs put the level (+2/0) at 0.17 eV.", "The level (0/−1) is probably shallow, since nearly all of its depth is the correction for the cell's size. The energy at a charge of +2 and the levels beside it aren't settled, since they turn on whether one of its orbitals shifts with a band edge from r²SCAN to HSE06. The charge −2 is stable by only 0.02 eV, which is within this method's error, so it may not be stable at all. Each charge's spin was chosen at a k-point that splits degenerate levels, and in PBEsol unless another came close there, so a higher one may be the true one."], "on_the_method": {"known_error": "This sort of defect wasn't checked systematically, but donors' levels deeper than 0.1 eV were 0.4 eV from measured ones on average, and anion vacancies' 0.6 eV; formation energies were 0.5 eV off for Schottky and Frenkel pairs, nearly all in halides, and a like calculation of neutral oxygen vacancies was 0.8 eV off."}}, "run_times": {"this_property": ["Our DFT code, r²SCAN single point (12 atoms, 75 k-points): 6 s on 4 vCPUs (AMD EPYC).", "Our DFT code, HSE06 single point with band energies (12 atoms, 75 k-points, bands at 3 k-points): 64 s on 16 vCPUs (AMD EPYC).", "Our DFT code, r²SCAN single point with band energies (12 atoms, 5×5×5 k-mesh, bands at 4 k-points): 17 s on 4 vCPUs (Intel Xeon).", "Our DFT code, r²SCAN DFPT Γ-point phonons, permittivity and Born charges with their ground state (12 atoms, 200 k-points, further k-points of its own for the field's response): 92 s on 16 vCPUs (AMD EPYC).", "pydefect, finite-size charge corrections, 34 runs: 2 to 5 s each on 4 vCPUs (AMD EPYC), summing to 2.1 min.", "Its runs, timed or not, include those on the perfect crystal, and any on an element, but not those behind its hull of competing phases."]}}